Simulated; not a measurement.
{"formula": "ZrCoSb", "space_group": "F-43m", "property": "lattice thermal conductivity", "of": {"temperature_K": 600}, "method": {"name": "the phonons' Boltzmann equation with three-phonon, four-phonon and isotope scattering, and wave-like tunnelling between branches, on forces from r²SCAN", "program": "The DFT code, phono3py 4.13 and FourPhonon 1.3, with our own scripts for the force constants", "known_error": "In our test of r²SCAN near 300 K on 44 crystals that are bonded in three dimensions, it lay typically 13% above single crystals' measured values and 50% above polycrystals', and one in ten was off by a factor of 2."}, "notes": ["The conductivity is a mean over directions, for the perfect lattice as it is at 0 K, whether or not that survives to this temperature.", "The force constants were fitted to the forces in 78 randomly displaced supercells, with Born charges found by perturbation theory with r²SCAN.", "The strongest bonds set the cubic forces' share, which says little of a loosely held atom.", "The carriers' medians are weighted by the heat that each mode carries, and that of the free path needn't be the product of the other two. These medians follow whichever modes still carry the heat, so more scattering can raise them.", "Branches are counted from the lowest at each wavevector.", "The phonons' mesh has 4,913 wavevectors, and a listed mode's share of the heat is that of all its equivalent wavevectors together. The modes nearest Γ also stand for the longer waves that the mesh misses, so their shares, and those of the lowest frequencies, depend on the mesh.", "Tunnelling between branches is in the conductivity, and is left out of the shares of the heat and of the medians.", "The grains' walls are taken to scatter every phonon.", "The crystal is taken as perfectly ordered, and any mixing of its elements on one kind of site, as in a solid solution, would usually lower the conductivity, and greatly if their masses differ widely.", "Wavevectors q are in the reciprocal axes of the conventional cell.", "The values leave out spin–orbit coupling.", "The remaining notes are on the crystal's structure and ground state.", "The gap in r²SCAN is typically 20 to 30% too narrow, by our tests."], "structure": {"cell": {"a": 6.065}, "sites": [["Zr", "4a", 0, 0, 0], ["Co", "4c", 0.25, 0.25, 0.25], ["Sb", "4b", 0.5, 0.5, 0.5]], "relaxed_in": "r²SCAN", "starting_structure": "a calculated one from the Open Quantum Materials Database"}, "values": {"conductivity_W_per_m_K": 13, "isotopically_pure_conductivity_W_per_m_K": 13, "conductivity_in_100_nm_grains_W_per_m_K": 9.7, "frequency_below_which_heat_is_carried_in_100_nm_grains_cm-1": {"50%": 125, "90%": 192}, "percent_of_heat_by_the_lowest_three_branches_in_100_nm_grains": 76, "lattice_thermal_diffusivity_mm2_per_s": 5.7, "isochoric_heat_capacity_MJ_per_m3_K": 2.19, "heat_carriers": {"median_free_path_nm": 20, "median_speed_km_per_s": 2.9, "median_lifetime_ps": 6.9, "percent_of_heat_capacity_that_carries_half_the_heat": 5.7}, "frequency_below_which_heat_is_carried_cm-1": {"50%": 115, "90%": 188}, "percent_of_heat_by_frequency_cm-1": {"0 to 50": 12, "50 to 75": 13, "75 to 100": 15, "100 to 125": 16, "125 to 150": 20, "150 to 175": 6, "175 to 200": 12, "200 to 225": 3, "over 225": 3}, "percent_of_heat_by_branch": {"1": 18, "2": 26, "3": 36, "4": 11, "5": 4, "6": 2, "7 to 9": 3}, "modes_that_carry_the_most_heat": [{"branch": 3, "at": "q = (1/17, 1/17, 1/17)", "equivalent_wavevectors": 8, "frequency_cm-1": 31, "speed_km_per_s": 5.4, "lifetime_ps": 44, "percent_of_heat": 2.3}, {"branch": 3, "at": "q = (3/17, 1/17, 1/17)", "equivalent_wavevectors": 24, "frequency_cm-1": 61, "speed_km_per_s": 5.6, "lifetime_ps": 19, "percent_of_heat": 2.2}, {"branch": 3, "at": "q = (2/17, 0, 0)", "equivalent_wavevectors": 6, "frequency_cm-1": 39, "speed_km_per_s": 5.9, "lifetime_ps": 32, "percent_of_heat": 1.4}, {"branch": 3, "at": "q = (5/17, 3/17, 1/17)", "equivalent_wavevectors": 48, "frequency_cm-1": 104, "speed_km_per_s": 5.0, "lifetime_ps": 7.3, "percent_of_heat": 1.2}, {"branch": 3, "at": "q = (4/17, 2/17, 0)", "equivalent_wavevectors": 24, "frequency_cm-1": 82, "speed_km_per_s": 5.4, "lifetime_ps": 12, "percent_of_heat": 1.1}, {"branch": 3, "at": "q = (2/17, 2/17, 0)", "equivalent_wavevectors": 12, "frequency_cm-1": 51, "speed_km_per_s": 5.4, "lifetime_ps": 19, "percent_of_heat": 1.1}, {"branch": 3, "at": "q = (3/17, 3/17, 1/17)", "equivalent_wavevectors": 24, "frequency_cm-1": 77, "speed_km_per_s": 5.1, "lifetime_ps": 12, "percent_of_heat": 1.1}, {"branch": 3, "at": "q = (7/17, 3/17, 1/17)", "equivalent_wavevectors": 48, "frequency_cm-1": 134, "speed_km_per_s": 4.5, "lifetime_ps": 7.8, "percent_of_heat": 1.1}], "heat_capacity_weighted_anharmonic_linewidth_percent_of_frequency": 0.96, "cubic_forces_at_classical_thermal_displacements_percent_of_harmonic": 16, "four_phonon_percent_of_heat_carrying_phonons_scattering": 10, "tunnelling_percent_of_conductivity": 1}, "measured": ["The measured thermal conductivity of the lattice is about 20 W/(m K), at 300 K, on a polycrystal (He et al., Energy & Environmental Science, 2020).", "Defects scatter too, so a real sample's value tends to lie below a perfect crystal's."], "ground_state": {"method": "r²SCAN", "program": "dft", "energy_above_hull_meV_per_atom": 0, "magnetic_order": "none"}, "notes_on_the_results": {"notes": ["The conductivity would be 13% higher without four-phonon scattering, and 2% lower in the relaxation-time approximation.", "Our own correction for the longest sound waves, which phono3py's mesh samples poorly, gives 4% of the conductivity.", "By the fitted force constants, the lowest optical mode at Γ is 205 cm⁻¹, with 55% of its kinetic energy on Sb, 32% on Zr and 13% on Co; and the lowest mode of the waves that double the cell, at X, is 99 cm⁻¹, moving the atoms mostly along the wavevector, with 58% of its kinetic energy on Sb and 42% on Zr. A mode can be low because its atoms are heavy, so these shares needn't show which atom is held most loosely.", "A separate calculation of its harmonic spectrum, by frozen waves, found no imaginary mode at its own wavevectors."]}, "run_times": {"this_property": ["Drawing of randomly displaced supercells: 1 s on 4 vCPUs (AMD EPYC).", "r²SCAN single point, 76 runs: from 14 s (18 atoms, 18 k-points) to 54 s (30 atoms, 16 k-points) on 4 vCPUs (AMD EPYC), summing to 38 min.", "r²SCAN single point, 6 runs (30 atoms): from 13 s (18 k-points) to 22 s (36 k-points) on 16 vCPUs (AMD EPYC), summing to 1.8 min.", "r²SCAN DFPT permittivity and Born charges with their ground state (3 atoms, 7×7×7 k-mesh, further k-points of its own for the field's response): 11 s on 4 vCPUs (AMD EPYC).", "phono3py and FourPhonon, phonon Boltzmann transport with three-phonon scattering and randomly sampled four-phonon processes, after a fit of force constants to given forces (3 atoms, 4,913 three-phonon q-points): 1.9 min on 16 vCPUs (AMD EPYC).", "Together these used 3.5 vCPU-hours."]}}